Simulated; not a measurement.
{"formula": "MnNiZn2", "space_group": "Fm-3m", "property": "orbital make-up of the electronic states", "method": {"name": "r²SCAN, with Löwdin's projections of the states", "program": "our DFT code", "known_error": "In our tests on 61 crystals, our DFT code and VASP agreed within 0.05 eV on a centre and 1 point on a share nine times in ten, but another choice of orbitals often changes a share by 10 to 60% of itself, and typically moves a centre by 0.1 eV, or by 0.3 for an early metal's d and 0.7 for a metal's p."}, "notes": ["Our DFT code projects the states on free atoms' orbitals, made orthogonal by Löwdin's method, and our own script averages over energy, so counts and shares are approximate.", "A shell's centre is the mean energy of the middle 80% of its filled states, over all its element's atoms, and its marks are the means around their 10% and 90% points. Its count includes its share of the bonds, so a formally empty shell has one too.", "In our tests against measurement (in arXiv:1505.05245 and arXiv:2007.11150), r²SCAN put the d states of Zn and Cd 1.6 to 3.2 eV too high.", "Energies are from the Fermi level, and states are counted down to −12 eV, or −17 for Zn 3d. A shell may have gaps between its marks, so its centre is a mean and needn't be a level. Weight in a distant band can pull a mark far out, and the centre too.", "Densities of states are of both spins, and are converged to about 5%, except beside narrow peaks and in dips. Those at the Fermi level are averaged over about 0.1 eV, so beside a steep edge they take in its tail.", "The remaining notes are on the crystal's structure and ground state.", "r²SCAN can give a metal moments that are too large, or that the real one lacks, and can choose the wrong order."], "caution": "Some of these results are doubtful; see the notes after them.", "values": {"filled_shells": {"Mn 3d": {"electrons_per_atom": 5.8, "centre_eV": -3.08, "lower_mark_eV": -5.0, "upper_mark_eV": -1.1}, "Ni 3d": {"electrons_per_atom": 9.0, "centre_eV": -1.79, "lower_mark_eV": -3.2, "upper_mark_eV": -0.9}, "Zn 3d": {"electrons_per_atom": 10.0, "centre_eV": -7.53, "lower_mark_eV": -7.9, "upper_mark_eV": -7.0}}, "states_at_the_fermi_level_per_eV_per_atom": 0.36, "mean_states_per_eV_per_atom_in_ranges_from_the_fermi_level": {"−1.5 to 0 eV": 0.74, "−0.3 to 0 eV": 0.42, "0 to 0.3 eV": 0.32, "0 to 1.5 eV": 0.47}, "shares_at_the_fermi_level_percent": {"Ni 3d": 30, "Mn 3d": 27, "Zn 3d": 1, "the rest": 41}, "states_at_the_fermi_level_per_eV_per_atom_of_its_element": {"Mn 3d": 0.39, "Ni 3d": 0.44, "Zn 3d": 0.008}}, "structure": {"cell": {"a": 5.876}, "sites": [["Mn", "4a", 0, 0, 0], ["Ni", "4b", 0.5, 0.5, 0.5], ["Zn", "8c", 0.25, 0.25, 0.25]], "relaxed_in": "r²SCAN", "starting_structure": "a calculated one from the Open Quantum Materials Database"}, "ground_state": {"method": "r²SCAN", "program": "our DFT code", "energy_above_hull_meV_per_atom": 24, "magnetic_order": "ferromagnetic"}, "notes_on_the_results": {"notes": ["Within 1.5 eV of the Fermi level the density of states, per eV and atom and averaged over about 0.1 eV, is highest (1.71) at the lower end of that range. Within 1.5 eV of the Fermi level it is lowest (0.29) at +0.30 eV.", "The rest of the states lies in shells that aren't named, such as most elements' outer s, or in no orbital, as between the atoms. At the Fermi level it is so large that the named shells are a poor description. Most metals' empty p shells aren't projected on, so their neighbours' counts and shares take in part of that weight."]}, "run_times": {"this_property": ["Our DFT code, r²SCAN single point with density of states (4 atoms, 11×11×11 k-mesh, 19×19×19 k-mesh for the density of states, spin-polarised): 24 s on 4 vCPUs (Intel Xeon)."]}}